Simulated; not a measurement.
{"formula": "LaZn3As3", "space_group": "Pnma", "property": "point defect", "of": {"defect": "As vacancy", "site": ["As", "4c", 0.138, 0.25, 0.5664]}, "method": {"name": "DD-RSH-CAM supercell at one k-point, with the atoms held where r²SCAN left them after a search in PBEsol, and corrected for its size", "program": "VASP 6.6.1, with our DFT code for the band gap and the permittivities, and pydefect 0.10.1 for the correction", "known_error": "Seven anion vacancies' levels were 0.2 eV from measured ones on average."}, "notes": ["A shallow level's depth isn't the hybrid's own, since the model takes its mass and permittivity from the study in r²SCAN."], "caution": "Some of these results are doubtful; see the notes after them.", "structure": {"cell": {"a": 12.613, "b": 4.1, "c": 11.563}, "sites": [["La", "4c", 0.1622, 0.25, 0.0602], ["Zn", "4c", 0.0511, 0.25, 0.7655], ["Zn", "4c", 0.2211, 0.25, 0.3485], ["Zn", "4c", 0.4339, 0.25, 0.9643], ["As", "4c", 0.138, 0.25, 0.5664], ["As", "4c", 0.3543, 0.25, 0.7634], ["As", "4c", 0.4139, 0.25, 0.382]], "relaxed_in": "r²SCAN", "starting_structure": "a measured one from the Crystallography Open Database"}, "values": {"host_band_gap_eV": 0.32, "stable_charges": [1, 0], "further_charges_may_be_stable": true, "transition_levels": [{"charges": "+1/0", "above_valence_band_eV": 0.32, "below_conduction_band_eV": 0.0, "kind": "shallow donor"}]}, "ground_state": {"method": "r²SCAN", "program": "our DFT code", "energy_above_hull_meV_per_atom": 0, "magnetic_order": "none"}, "notes_on_the_results": {"notes": ["Those differ slightly, which adds to the error of any difference between the runs, and can by itself fail a check.", "Charges from +3 to +1 were calculated, in a supercell of 84 atoms whose images lie 11.6 Å apart. There, at one mean-value k-point, away from Γ, VASP relaxed seven defect structures with PBEsol, and then, with r²SCAN, the best at each charge that the defect held. A relaxation stops, often at its first step in the second functional, once it is predicted to gain under 4 meV more in the first or 8 meV in the second, and that gain is counted. One that runs out of steps may have up to 50 meV left. The size correction (after Kumagai and Oba) uses a static permittivity of 23 to 32 by axis, from our DFT code's perturbation theory with r²SCAN. That functional gives this crystal a direct gap of only 0.50 eV, so the permittivity is a rough one, from a coarse k-mesh that avoids the points of high symmetry. Of three sites it is on the one that is lowest at a charge of +3, by 0.20 and 0.35 eV in PBEsol. Its other charges were started only there, and on another site its levels may differ.", "VASP then ran DD-RSH-CAM on one of the defect's structures and on the perfect cell, with the atoms held. Those are the states that were stable in r²SCAN or might become so, and the hybrid hasn't tested any other charge. The valence-band top is the perfect cell's highest level, moved by r²SCAN's step from its k-point to the true top, and the gap of 0.3 eV is DD-RSH-CAM's by our DFT code. DD-RSH-CAM's share of exact exchange falls from 100% at short range to 6% at long range, which is the inverse of the crystal's electronic permittivity, and is half way between at 0.4 Å.", "As the Fermi level rises through the gap, the defect's charge goes from +1 to 0. (+1/0) is shallow: no supercell had that charge, and a hydrogen-like model with a calculated band mass of 0.35 free-electron masses binds it by under 0.01 eV. No negative state was found to be stable in the gap.", "Counting from the valence-band top, the study from r²SCAN's energies, in HSE06's gap of 0.4 eV, has (+1/0) shallow, under 0.01 eV from the conduction-band bottom by a hydrogen-like model.", "At a charge of +1, its 5 nearest Zn (at first 2.53 to 2.73 Å away) move by up to 0.3 Å outwards and 0.3 Å inwards.", "Much of the conduction-band bottom lies on La, whose 4f levels r²SCAN misplaces, so the defect's levels are less sure than usual. No run was made at a charge of 0, so a deeper state there isn't ruled out. No run was made at a negative charge, since the search stops where PBEsol shows no level of the defect's own for more electrons, so such a state isn't ruled out.", "Another form of this crystal is 3 meV per atom lower, so this one may be unstable to a distortion that this supercell can't hold.", "The remaining notes are on the crystal's structure and ground state.", "In r²SCAN, a gap as narrow as this crystal's is often half the real one, or less."]}, "run_times": {"this_property": ["Our DFT code, r²SCAN DFPT permittivity and Born charges with their ground state (28 atoms, 84 k-points, 336-point k-mesh for the density and further k-points of its own for the field's response): 4.8 min on 16 vCPUs (Intel Xeon).", "Our DFT code, RPA@r²SCAN dielectric matrix at one q-point with its ground state (28 atoms, 2 k-points, 2,495 empty bands, 100 eV screening cutoff): 4.5 min on 16 vCPUs (Intel Xeon).", "Our DFT code, DD-RSH-CAM single point (28 atoms, 24 k-points): 8.4 min on 32 vCPUs (AMD EPYC).", "Our DFT code, DD-RSH-CAM's screened stand-in single point with band energies (28 atoms, 24 k-points, bands at 1 k-point): 5.5 min on 32 vCPUs (Intel Xeon).", "Our DFT code, r²SCAN single point (28 atoms, 20 k-points): 16 s on 4 vCPUs (Intel Xeon 6975P-C).", "Our DFT code, HSE06 single point with band energies (28 atoms, 24 k-points, bands at 1 k-point): 7.1 min on 32 vCPUs (Intel Xeon).", "Our DFT code, r²SCAN single point with band energies (28 atoms, 32 k-points, bands at 4 k-points): 42 s on 4 vCPUs (Intel Xeon).", "Our DFT code, r²SCAN DFPT permittivity and Born charges with their ground state (28 atoms, 12 k-points): 12 min on 16 vCPUs (Intel Xeon).", "Our DFT code, r²SCAN DFPT Γ-point phonons with their ground state (28 atoms, 12 k-points): 39 min on 16 vCPUs (Intel Xeon).", "pydefect, finite-size charge corrections, 9 runs: 2 to 3 s each on 4 vCPUs, summing to 23 s.", "Its runs, timed or not, include those on the perfect crystal, and the semilocal search for the defect's structures."]}}